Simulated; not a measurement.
{"formula": "La2Mn3CuGe4", "space_group": "P-4m2", "property": "altermagnetism and spin splitting", "method": {"name": "r²SCAN", "program": "dft", "known_error": "Its classing of a given order agreed with a second analysis for all 137 antiferromagnets in our tests, so it is as sure as the calculated order and structure."}, "notes": ["The remaining notes are on the crystal's structure and ground state.", "r²SCAN can give a metal moments that are too large, or that the real one lacks, and can choose the wrong order."], "caution": "The crystal's structure or ground state is in some doubt; see the notes after the results.", "structure": {"cell": {"a": 4.229, "c": 10.821}, "sites": [["La", "2g", 0, 0.5, 0.2557], ["Mn", "1a", 0, 0, 0], ["Mn", "1b", 0.5, 0.5, 0], ["Mn", "1c", 0.5, 0.5, 0.5], ["Cu", "1d", 0, 0, 0.5], ["Ge", "2g", 0, 0.5, 0.6233], ["Ge", "2g", 0, 0.5, 0.8665]], "relaxed_in": "r²SCAN", "starting_structure": "a calculated one from the Materials Project"}, "values": {"is_altermagnet": false, "largest_spin_moment_within_a_sphere_μB": 3.74}, "ground_state": {"method": "r²SCAN", "program": "dft", "energy_above_hull_meV_per_atom": 15, "magnetic_order": "antiferromagnetic", "kind_of_order_is_decided_in_this_method": false}, "notes_on_the_results": {"notes": ["In the calculated order, spins are opposed in all of the Mn1–Mn2 pairs at 2.99 Å and in none of the Mn1–Mn1 pairs at 4.23 Å. An element's sites are numbered as they come in the structure. The real crystal's pattern can be another.", "It isn't an altermagnet, since a translation takes one spin's atoms to the other's, which makes the two spins' bands the same at every k-point. None of the orders that were searched is one.", "The remaining notes are on the crystal's structure and ground state.", "The magnetic order is undecided, since the lowest states are too close to rank with confidence.", "In its magnetic order, a distortion shifts atoms by up to 0.04 Å, which is averaged out in the structure that is given."]}}